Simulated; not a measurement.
{"film": "amorphous In–Ga–Zn oxide (In:Ga:Zn = 1:4:1)", "defect": "two H in an oxygen vacancy", "method": "Plane-wave PAW DFT in VASP 6.6.1, with the potentials In_d, Ga_d_GW, Zn, O and H, at 450 eV, in a periodic amorphous cell of about 72 metal atoms, made self-consistent at the one k-point (¼, ¼, ¼). Each run begins with a rough one in PBEsol, which in a charged cell gives a BRMIX warning, as it starts from neutral atoms. Every run is a single point at a structure that r²SCAN relaxed in our DFT code, in a cell that a learned potential had quenched. A defect's structure is a minimum from a search about one site. It needn't be the lowest there, nor its charge the stable one. The cell has one defect for about 100 O, and a uniform background cancels any charge. Its O are matched to the perfect film's by the least movement, which also names any vacant site, and a distance from the defect is from the nearest of that site and its H. r²SCAN and LAK are meta-GGAs, and HSE06 is a screened hybrid. A shift is a core electron's binding energy, as XPS sees it, less its element's mean in the perfect cell. An initial-state shift has no hole, and is that of the depth of r²SCAN's 1s level, for the metals too. A shift with the hole comes from the cost in total energy of taking an electron from one atom's O 1s, In 3d, Ga 2p or Zn 2p shell and out of the cell, while the valence electrons relax, without spin, and the atoms and the other core electrons are held. That cost less the 1s level's depth is set against its mean over eight O, or two atoms of that metal, drawn at random from the perfect cell, and the difference is added to the initial-state shift. A defect's cell is aligned with the perfect one on the levels of the half of the atoms that lie furthest from the defect. The atoms described are any hydroxyl's O, the nearest metal to any H on metal and, where electrons are trapped, the nearby metal or pair of metals whose spheres gain most s electrons in r²SCAN. Beside an H, those must also match the metals that hold the electrons in our DFT code. If that leaves no O or no metal, the most changed one is added, which is that within 4 Å whose 1s level the defect moves most, up or down. In, Ga and Zn count as bonded to O within 2.65, 2.35 and 2.5 Å, and to H within 2.45, 2.2 and 2.25, and H to O within 1.3.", "film's_making": "The film is modelled by 8 cubic, periodic and stoichiometric cells of 174 atoms, with no surface and no hydrogen of their own. A learned potential cooled each from a melt, at 10 K/ps from 1,900 to 700 K, at no pressure. r²SCAN relaxed the cells to zero pressure, though a cube keeps a shear stress of about 1 GPa, and aged them: it put a vacancy (neutral, and +2) or a proton at each O, or a hydride beside each metal atom, relaxed, undid that and relaxed again, and kept any form that was over 0.04 eV lower with no O–O or metal–metal bond. A wider search can still find lower ones. A sputtered or ALD film isn't made so, and its structure may differ.", "known_errors": "An initial-state shift can have the wrong sign beside a defect: in our first 450 or so defects, r²SCAN's hole added 0.4 to 1.0 eV at a hydroxyl, and took 0.3 to 1.0 eV from a metal with trapped electrons, 0.2 ± 0.1 from a hydride's metal and 0.1 ± 0.2 from an O beside a vacancy. Beside a charged defect that was alone, with no free carriers, the shifts would be roughly 0.2 eV higher for each positive charge and lower for each negative one, which can be 100% of them, and that isn't added. The few drawn atoms leave the zero of the shifts with a hole unsure by about 0.04 eV, or 8% of a shift of 0.5 eV. In five defects' cells, a cutoff of 600 eV or four k-points moved r²SCAN's shifts by at most 0.01 eV, or 2% of their mean size. Between gases, such shifts were within about 5% of those of PySCF with all electrons, though each metal had only two or three gases. No larger cell was tried, and no second code has repeated a film.", "lab_check": "Against hydroxyls' measured O 1s shifts in eight crystalline hydroxides and oxyhydroxides, r²SCAN's were 14% (0.16 eV) off on average, mostly too small, which passes our bar of 25%. LAK's and HSE06's were 12% off. In amorphous InGaZnO₄, ZnGa₂O₄ and ZnAl₂O₄, seven separations of O 1s from a metal's line, less the same in that metal's own oxide, were 92% (0.23 eV) off in r²SCAN, which misses that bar, though the sources themselves scatter by 0.1 to 0.3 eV. The shifts of metal–metal bonds in GaSe and InSe had the right sign and were 33% too small, but are too few for a test. No shift at a vacancy or a hydride was checked.", "series": "XPS shifts: pairs of H in oxygen vacancies in amorphous In–Ga–Zn oxide (In:Ga:Zn = 1:4:1)", "cell": {"name": "cell 3, site 134", "atoms_with_no_defect": "In12 Ga48 Zn12 O102", "side_Å": 12.95, "film's_density_g/cm³": 5.53}, "charge": "0", "hydrogen_is": "two H on metals", "metals_about_the_vacant_site_in_the_perfect_film": "InGaZn", "atoms_within_4_Å_of_the_defect_or_described_below,_by_their_numbers_in_this_cell,_xyz_in_Å": "the vacant site: -0.34 1.26 -0.45; H 173: 0.00 0.00 0.00; H 174: -0.71 1.98 -0.92; Zn 64: -2.30 1.98 -0.22; Ga 22: 0.58 2.39 -2.07; In 3: 1.57 0.09 0.85; Zn 63: -1.48 -0.78 1.51; O 166: -0.88 2.78 -3.30; O 146: 2.07 1.42 -1.16; O 158: 0.33 -1.25 2.18; O 132: -1.36 3.70 0.91; O 102: -1.88 -1.86 -0.10; O 141: 1.21 2.11 1.67; Ga 25: -0.53 2.47 2.04; O 96: -2.90 0.35 -1.63; O 73: 1.16 4.07 -1.41; Ga 51: -2.27 1.36 -3.24; Ga 27: -1.83 -1.18 -1.86; O 76: -1.80 1.12 2.08; Zn 62: -0.33 4.85 -0.39; O 123: -0.14 -2.19 -2.03; O 77: -0.93 0.00 -3.18; O 98: 2.69 -1.52 -0.14; O 104: -3.33 2.87 -2.39; Zn 67: 1.84 -1.81 -1.84; Ga 17: -2.16 4.12 -3.10; In 5: -0.46 -3.36 -0.17; O 149: -4.12 1.72 0.30; O 143: -1.53 5.39 -1.97; O 161: 1.89 2.32 -3.51; Zn 69: 2.85 3.14 -0.55; O 89: 3.58 0.44 1.60", "atoms": [{"line": "O 1s of atom 158", "is": "the most changed O within 4 Å", "neighbours_(and_how_many_O_each_metal_has)": "Ga at 1.81 Å (4 O), Zn at 1.99 Å (4 O), In at 2.26 Å (5 O)", "from_the_defect_Å": 2.53, "in_the_perfect_film": "Ga at 1.86 Å (4 O), Zn at 1.98 Å (4 O), In at 2.20 Å (6 O)", "moved_from_there_Å": 0.27, "initial-state_shift_in_r²SCAN_eV": -0.5, "of_which_the_change_from_the_perfect_film_eV": -0.49, "shift_with_the_hole_eV": {"r²SCAN": -0.73, "LAK": -0.72, "HSE06": -0.76}}, {"line": "In 3d of atom 3", "is": "the nearest metal to an H on metal", "neighbours": "O at 2.18, 2.20, 2.21, 2.26 and 2.47 Å; H at 1.78 Å; nearest metal Zn at 3.24 Å", "from_the_defect_Å": 1.78, "in_the_perfect_film": "O at 2.14, 2.19, 2.20, 2.23, 2.23 and 2.44 Å; nearest metal Ga at 3.29 Å", "moved_from_there_Å": 0.22, "initial-state_shift_in_r²SCAN_eV": -0.03, "of_which_the_change_from_the_perfect_film_eV": -0.32, "shift_with_the_hole_eV": {"r²SCAN": -0.27, "LAK": -0.24, "HSE06": -0.29}}, {"line": "Zn 2p of atom 64", "is": "the nearest metal to an H on metal", "neighbours": "O at 1.91, 2.23 and 2.26 Å; H at 1.73 Å; nearest metal Ga at 2.91 Å", "from_the_defect_Å": 1.73, "in_the_perfect_film": "O at 1.91, 1.92, 2.19 and 2.33 Å; nearest metal Ga at 2.87 Å", "moved_from_there_Å": 0.41, "initial-state_shift_in_r²SCAN_eV": 0.85, "of_which_the_change_from_the_perfect_film_eV": 0.35, "shift_with_the_hole_eV": {"r²SCAN": 0.51, "LAK": 0.55, "HSE06": 0.52}}], "other_atoms_within_4_Å": {"columns": "the atom (and its neighbours), its distance from the defect in Å, its initial-state shift in r²SCAN, and the change in that from the perfect film, in eV", "rows": ["Ga 22 (4 O and 1 H, was 5 O) 1.77 0.21 0.27", "Zn 63 (4 O) 2.25 -0.17 -0.22", "O 166 (Ga3) 2.51 0.01 0.04", "O 146 (InGa2Zn) 2.51 -0.07 -0.03", "O 132 (GaZn3, was GaZn2) 2.59 0.29 0.36", "O 102 (InGaZn) 2.65 -0.39 -0.11", "O 141 (InGa2) 2.76 0.22 0.07", "Ga 25 (4 O) 2.78 0.01 0.11", "O 96 (Ga3Zn) 2.82 -0.07 0.09", "O 73 (InGaZn2) 2.84 -0.03 -0.01", "Ga 51 (5 O) 2.86 0.13 0.20", "Ga 27 (5 O) 2.87 -0.01 0.07", "O 76 (Ga2Zn, was Ga2Zn2) 2.93 0.35 0.00", "Zn 62 (4 O) 2.94 0.19 0.17", "O 123 (InGa2Zn) 2.98 0.13 0.02", "O 77 (Ga3) 3.02 0.04 0.17", "O 98 (In2GaZn) 3.09 -0.05 -0.08", "O 104 (Ga3) 3.12 0.40 0.33", "Zn 67 (4 O) 3.17 0.24 -0.03", "Ga 17 (4 O) 3.38 0.47 0.07", "In 5 (5 O) 3.39 0.21 -0.07", "O 149 (GaZn2) 3.63 -0.39 -0.01", "O 143 (Ga2Zn) 3.65 0.46 0.04", "O 161 (Ga3) 3.69 -0.05 -0.02", "Zn 69 (4 O) 3.70 -0.05 0.01", "O 89 (In2Ga) 3.94 0.08 0.17"]}, "initial-state_shifts_in_r²SCAN_of_the_cell's_101_O": {"mean_change_from_the_perfect_film_of_the_17_within_4_Å_eV": 0.03, "greatest_eV": {"here": 0.84, "at_the_same_sites_in_the_perfect_film": 0.74}, "number_over_+0.8_eV": {"here": 1, "at_the_same_sites_in_the_perfect_film": 0}}, "mean_seconds_for_one_hole_on_16_vCPUs,_with_the_last_two_starting_from_r²SCAN's_orbitals": {"the start in PBEsol": 342, "r²SCAN": 467, "LAK": 462, "HSE06": 3048}, "run_times": ["r²SCAN ground state, with core levels and field gradients, in VASP, 2 runs (174 to 175 atoms): 761 to 1,134 s each on 16 vCPUs (AMD EPYC).", "single points with a core hole in r²SCAN, then LAK, then HSE06, in VASP, 3 runs (175 atoms): 3,010 to 5,120 s each on 16 vCPUs (AMD EPYC, Intel Xeon).", "LAK ground state, with core levels and field gradients, in VASP (175 atoms): 1,076 s on 16 vCPUs (AMD EPYC).", "HSE06 ground state, with core levels and field gradients, in VASP (175 atoms): 3,742 s on 16 vCPUs (AMD EPYC)."]}